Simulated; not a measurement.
{"formula": "Ru2HfAl", "space_group": "P4/mmm", "property": "plasma frequency and Fermi velocity", "method": {"name": "r²SCAN", "program": "The DFT code and BoltzTraP2 26.3.1", "known_error": "In our tests on 28 metals, its plasma frequencies missed the measured ones by 13% in the median and were mostly too high, most of all in the magnets Fe and FeSn, at 1.7 and 2.6 times the measured."}, "notes": ["BoltzTraP2 interpolated the bands from 312 irreducible k-points. The sums over the Fermi surface are at 300 K, without spin–orbit coupling. The plasma frequency is Drude's, unscreened. All electrons are taken to have one mean free path λ, which isn't calculated. Correlations that make electrons heavier are left out."], "structure": {"cell": {"a": 3.14, "c": 6.133}, "sites": [["Ru", "2g", 0, 0, 0.2648], ["Hf", "1c", 0.5, 0.5, 0], ["Al", "1d", 0.5, 0.5, 0.5]], "relaxed_in": "r²SCAN", "starting_structure": "a calculated one from the Open Quantum Materials Database"}, "values": {"plasma_frequency_eV": 5.2, "rms_fermi_velocity_1e5_m_per_s": 5.77, "resistivity_times_mean_free_path_1e-16_ohm_m2": 11.4, "lowest_plasma_frequency_eV": 5.06, "highest_plasma_frequency_eV": 5.27, "resistivity_times_mean_free_path_along_best_axis_1e-16_ohm_m2": 10.1, "resistivity_times_mean_free_path_along_worst_axis_1e-16_ohm_m2": 12.2}, "ground_state": {"method": "r²SCAN", "program": "dft", "energy_above_hull_meV_per_atom": 13, "magnetic_order": "none"}, "notes_on_the_results": {"notes": ["The plasma frequency is 5.27 eV in the ab plane and 5.06 along c, with a root mean square of 5.20. On their own k-mesh, these sums have 0.47 states per eV and atom at the Fermi level.", "The resistivity times λ is 12.2 × 10⁻¹⁶ Ω m² in the ab plane and 10.1 along c, with a harmonic mean of 11.4."]}, "run_times": {"this_property": ["r²SCAN single point with band energies, 3 runs (4 atoms, 810 k-points): from 9 s (bands at 126 k-points) to 22 s (bands at 320 k-points) on 4 vCPUs (Intel Xeon), summing to 41 s.", "BoltzTraP2, band interpolation and Boltzmann transport, 2 runs (4 atoms, 5 bands): 9 s (126 irreducible k-points) and 13 s (312 irreducible k-points) on 4 vCPUs (AMD EPYC).", "Together these used 4.2 vCPU-minutes."]}}